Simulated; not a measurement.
{"fragment": "SiHI2", "formula": "SiHI2", "covered_by": "iPr-dad*, 1 in the cell, or 0.6 a nm²", "abbreviations": {"iPr-dad": "1,4-diisopropyl-1,4-diazabutadiene, C8H16N2"}, "face": "CoSi(100)", "about": "Part of a network of reactions for the thermal atomic layer deposition of CoSi on itself. The slab was cut from the crystal at rev-vdW-DF2's lattice (a = 4.419 Å), and is 7.5 Å thick, with its lowest 50% of atoms held and Co and Si outermost. In rev-vdW-DF2 it had the lowest surface energy, by only 1 to 3%, of 29 endings of 6 low-index faces that aren't polar, each in its smallest cell, at chemical potentials midway between those of the film's equilibria with its two neighbouring solids. In rev-vdW-DF2's tests of this slab with Cl, CO and an adatom, a finer k-mesh than the energies' moved an energy of adsorption by up to 0.008 eV (0.5%), a wider cell (where the site was the same) by 0.005 eV (0.3%), and more held layers by 0.01 eV (0.7%), where the percentages are of those energies' mean size. The clean slab has no moment in rev-vdW-DF2, but r²SCAN+rVV10 has a magnetic state that is 20 meV an atom lower, which isn't used.", "method": "Plane-wave PAW DFT in our DFT code. rev-vdW-DF2 made the structures and vibrations, from starts that learned potentials proposed, and r²SCAN+rVV10, optB88-vdW and RPBE are single points on those structures. optB88-vdW is close kin to rev-vdW-DF2, so their agreement shows little. RPBE has no dispersion, so it binds large fragments too weakly, to the slab and to each other. A star marks what is adsorbed. Energies are electronic, with no zero-point energy unless they say so. PET-MAD ran with D3 dispersion. The slab is Co64Si64, with its lowest 64 atoms held, in a cell of 1.56 nm² by 25 Å, with a dipole correction. Its k-mesh is 2×2 shifted for structures and 2×2 shifted for energies, which are extrapolated from a Gaussian smearing of 0.2 eV. Each energy had a search for lower electronic states. rev-vdW-DF2's also tested for a magnet, and the other methods have spin only where it found one. In a bond or a structure the slab's atoms are marked (s) and the layer's (l), and z is from the slab's highest atom under the layer alone. Atoms count as bonded within 1.22 times the sum of their covalent radii plus 0.1 Å, and hollows of different stacking aren't told apart. Wavenumbers are with the slab held still, so by the reduced mass the stretch of a bond to one of its atoms is too low, by up to about half where that atom is much the lighter. The layer is held still too, so the stretch of a heavy atom's bond to one of its light atoms can be several times too low. The layer's copies are spectators, and whatever the equation names is added to them. Every structure has that same count, which stay whole on the slab but are arranged anew, and its energy is taken against the layer alone, as its own search arranged it, which needn't be the lowest way. What is added can squeeze the spectators into the rest of a small cell, which can cost more than on a wide face at this coverage. Only a metal atom that is added, bare or in a complex, may bond to spectators, and not if one of its ligands is their like. Any other bond to one counts as another species, and so as another step. Whether such a layer would form, or last at a process's temperature, isn't tested here.", "the_layer_alone_in_rev-vdW-DF2": {"copies_by_their_bonds": {"C to 1 Co; C to 1 Co and 1 Si; N to 1 Co and 1 Si; N to 1 Si": 1}}, "known_errors": ["Against 9 binding energies of H, O and small molecules on Ru, Rh and Ir, derived from measurements, the mean absolute error was 0.33 eV (29% of the mean size) in rev-vdW-DF2, 0.49 (43%) in r²SCAN+rVV10, 0.33 (29%) in optB88-vdW and 0.29 (25%) in RPBE. In rev-vdW-DF2, all of them were too strong. RPBE's error is mostly that of NH₃ and two alkanes, which it binds too weakly or not at all. In rev-vdW-DF2, 7 differences between them of over 0.2 eV (0.61 on average) were 25% off, and 100% had the right sign. So rev-vdW-DF2 missed our pass mark (0.2 eV and 25%, with differences under 50% off and 85% right in sign). Trends between faces are barely tested. No measured case had a halogen, a precursor or a large ligand, or was on Mo or a compound.", "That check is of clean faces. Among spectators only two values were checked, water's binding among O on Ru and CO's barrier to burning among O on Rh (with 0.44 of a layer, against the measured 0.5), and the mean absolute error was 0.18 eV (20% of the mean size) in rev-vdW-DF2, 0.33 (37%) in r²SCAN+rVV10, 0.18 (21%) in optB88-vdW and 0.27 (30%) in RPBE. These are too few for a pass.", "A lower arrangement may exist. A fragment that is no step's reactant has seldom had such a start.", "Of 161 random states and tops on covered faces, a search twice as long from another seed found one lower by over 0.1 eV for 29 (18%), by 1.12 eV at most, and only a higher one for 25. It found one for 1 of the 2 that had none.", "In 14 random cases with no spin in the narrower cells, VASP's r²SCAN+rVV10 gave the saddles' heights over their two ends within 0.008 eV of this program's on average (1.0% of their mean size), and 0.04 eV at worst."], "search": "The learned potential PET-MAD relaxed 72 starts, and then 32 changes to the lowest. Some were set aside, as it broke up (24 starts). Another learned potential relaxed the lowest again. DFT relaxed 4 of the proposed structures.", "reaction": "2 HI(g) + SiH4(g) → SiHI2* + 2.5 H2(g)", "its_energy_eV": {"covered": {"rev-vdW-DF2": -3.93, "r²SCAN+rVV10": -4.09, "optB88-vdW": -3.92, "RPBE": -2.27, "range": "1.82 eV, 51% of their mean size (0.17 eV without RPBE)", "signs": "agree"}, "clean": {"rev-vdW-DF2": -3.84, "r²SCAN+rVV10": -4.13, "optB88-vdW": -3.66, "RPBE": -2.48}}, "rise_from_the_clean_face_eV": {"rev-vdW-DF2": -0.08, "r²SCAN+rVV10": 0.04, "optB88-vdW": -0.25, "RPBE": 0.22, "range": "0.47 eV, 319% of their mean size (0.29 eV without RPBE)", "signs": "differ"}, "in_rev-vdW-DF2": {"bonded": "I to 1 Co; Si to 1 Co and 1 Si; I to 1 Co and 1 Si", "bonded_on_the_clean_face": "I to 1 Co and 1 Si; Si to 2 Co and 3 Si; H to 1 Co; I to 1 Co", "bonds_to_the_slab_Å": {"I1–Co(s)": [2.63], "Si2–Co(s)": [2.17], "Si2–Si(s)": [2.92], "I4–Co(s)": [2.68], "I4–Si(s)": [3.09]}, "own_bonds_Å": {"I1–Si2": 2.76, "Si2–H3": 1.52, "Si2–I4": 2.82}, "bader_charge_e": -0.16, "bader_charges_e": {"I1": -0.33, "Si2": 1.12, "H3": -0.64, "I4": -0.32}, "work_function_eV": {"the_layer_alone": 3.91, "with_it": 4.11}, "wavenumbers_cm-1": "40 56 65 73 96 101 175 194 309 596 621 2007", "moment_of_the_cell_μB": {"the_layer_alone": 0.19, "with_it": 0}, "to_the_nearest_spectators_Å": ["I4–H(l) 3.04"], "structure_Å": "I1 0.00 0.00 2.47; Si2 -1.70 2.10 1.94; H3 -2.17 2.13 3.38; I4 0.04 4.26 2.44; Co(s) 0.29 -0.89 0.02; Si(s) -1.82 0.06 -0.14; Co(s) -2.65 2.18 -0.01; Si(s) 1.39 3.15 -0.11; Co(s) 0.35 5.25 -0.03; H(l) -2.91 4.68 1.82"}, "notes": ["Some of the clean face's values are from a cell of another width."], "doubts": ["Some of these results are doubtful; see the notes after them."], "notes_on_the_results": {"doubts": ["In rev-vdW-DF2 1 of 4 starts of SiHI2* didn't stay as they were. The lowest of those became SiHI* + I*, 0.07 eV below the given state, which may be short-lived.", "The layer alone has a moment, but r²SCAN+rVV10 would make the whole slab a magnet. So that method ran without spin, and its energy includes rev-vdW-DF2's change with spin, of -0.00 eV."]}, "run_times": ["a search for a fragment's layers with the learned potential PET-MAD (284 atoms): 8,229 s on 16 vCPUs (AMD EPYC).", "anneals by molecular dynamics, and relaxations with a learned potential, and not DFT (154 atoms): 117 s on one shared H100.", "relaxations with a learned potential, and not DFT, 2 runs (154 to 158 atoms): 3 s each on one shared H100.", "rev-vdW-DF2 relaxation of a slab in our DFT code, 9 runs (154 to 158 atoms): 209 to 691 s each on 16 vCPUs (AMD EPYC).", "rev-vdW-DF2 single point on a slab in our DFT code, with a search for lower electronic states, 5 runs (154 to 158 atoms): 78 to 3,809 s each on 16 vCPUs (AMD EPYC, Intel Xeon).", "a search for a fragment's poses with the learned potential PET-MAD (132 atoms): 658 s on 16 vCPUs (AMD EPYC).", "a search for a fragment's poses among spectators with the learned potential PET-MAD (158 atoms): 1,138 s on 16 vCPUs (Intel Xeon).", "r²SCAN+rVV10 single point on a slab in our DFT code, with a search for lower electronic states, 2 runs (154 to 158 atoms): 317 to 373 s each on 16 vCPUs (Intel Xeon).", "optB88-vdW single point on a slab in our DFT code, with a search for lower electronic states, 2 runs (154 to 158 atoms): 177 to 1,054 s each on 16 vCPUs (Intel Xeon).", "RPBE single point on a slab in our DFT code, with a search for lower electronic states, 2 runs (154 to 158 atoms): 121 to 1,480 s each on 16 vCPUs (Intel Xeon).", "rev-vdW-DF2 force constants of an adsorbate by finite differences in our DFT code (158 atoms): 1,212 s on 16 vCPUs (Intel Xeon)."]}